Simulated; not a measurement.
{"formula": "Mg2Ag2Al", "space_group": "Immm", "property": "electric field gradients and quadrupole couplings", "method": {"name": "r²SCAN", "program": "dft", "known_error": "In our tests on 74 crystals, 83 quadrupole couplings of various elements lay typically 10% from the measured ones, and within 25% four times in five, though small ones can be far off."}, "notes": ["The gradients are for atoms at rest. Vzz is the tensor's principal value of largest size. A coupling is the size of eQVzz/h, for the isotope's tabulated quadrupole moment Q (Stone, IAEA, INDC(NDS)-0833, 2021)."], "caution": "Some of these results are doubtful; see the notes after them.", "values": {"sites": {"Mg": {"Vzz_1e21_V_per_m2": -0.59, "asymmetry": 0.36, "isotope": "25Mg", "quadrupole_coupling_size_MHz": 2.85, "highest_NQR_line_MHz": 0.833}, "Ag": {"Vzz_1e21_V_per_m2": 9.25, "asymmetry": 0.65}, "Al": {"Vzz_1e21_V_per_m2": 3.81, "asymmetry": 0.48, "Vzz_axis": "along c", "isotope": "27Al", "quadrupole_coupling_size_MHz": 13.5, "highest_NQR_line_MHz": 3.89}}}, "structure": {"cell": {"a": 4.36, "b": 5.538, "c": 7.914}, "sites": [["Mg", "4i", 0, 0, 0.3107], ["Ag", "4g", 0, 0.2569, 0], ["Al", "2b", 0, 0.5, 0.5]], "relaxed_in": "r²SCAN", "starting_structure": "a calculated one from the Alexandria database"}, "ground_state": {"method": "r²SCAN", "program": "dft", "energy_above_hull_meV_per_atom": 64, "magnetic_order": "none"}, "notes_on_the_results": {"notes": ["By Löwdin's projections, Al's p orbital along the axis of Vzz holds 0.99 electrons, and the two across it 1.14 each on average. These counts move charge from anions to cations, so they compare only between sites with like neighbours, and to about 0.03 electron. In our tests an imbalance of under 0.2 electron followed the gradient poorly.", "At Mg and Ag, a coarser mesh of k-points may change the gradient by up to a quarter, or by 0.04 × 10²¹ V/m² where it is small.", "The remaining notes are on the crystal's structure and ground state.", "The crystal's relaxation began in space group C2/m with 5 atoms in the primitive cell, and ended within 0.03 Å of the higher symmetry of space group Immm."]}, "run_times": {"this_property": ["r²SCAN single point with electric field gradients, 2 runs (5 atoms): 15 s (2,025 k-points) and 23 s (4,500 k-points) on 16 vCPUs (Intel Xeon).", "r²SCAN single point (5 atoms, 972 k-points): 29 s on 4 vCPUs (Intel Xeon).", "Together these used 12 vCPU-minutes."]}}